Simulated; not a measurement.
{"formula": "SrY4Ag5", "space_group": "P4/mmm", "property": "plasma frequency and Fermi velocity", "method": {"name": "r²SCAN", "program": "The DFT code and BoltzTraP2 26.3.1", "known_error": "In our tests on 28 metals, its plasma frequencies missed the measured ones by 13% in the median and were mostly too high, most of all in the magnets Fe and FeSn, at 1.7 and 2.6 times the measured."}, "notes": ["BoltzTraP2 interpolated the bands from 240 irreducible k-points. The sums over the Fermi surface are at 300 K, without spin–orbit coupling. The plasma frequency is Drude's, unscreened. All electrons are taken to have one mean free path λ, which isn't calculated. Correlations that make electrons heavier are left out."], "values": {"plasma_frequency_eV": 4.13, "rms_fermi_velocity_1e5_m_per_s": 5.16, "resistivity_times_mean_free_path_1e-16_ohm_m2": 15.4, "lowest_plasma_frequency_eV": 3.1, "highest_plasma_frequency_eV": 4.56, "resistivity_times_mean_free_path_along_best_axis_1e-16_ohm_m2": 12.9, "resistivity_times_mean_free_path_along_worst_axis_1e-16_ohm_m2": 25.9}, "structure": {"cell": {"a": 3.666, "c": 18.471}, "sites": [["Sr", "1a", 0, 0, 0], ["Y", "2g", 0, 0, 0.2078], ["Y", "2g", 0, 0, 0.4029], ["Ag", "1d", 0.5, 0.5, 0.5], ["Ag", "2h", 0.5, 0.5, 0.1194], ["Ag", "2h", 0.5, 0.5, 0.305]], "relaxed_in": "r²SCAN", "starting_structure": "a calculated one from the Alexandria database"}, "ground_state": {"method": "r²SCAN", "program": "dft", "energy_above_hull_meV_per_atom": 18, "magnetic_order": "none"}, "notes_on_the_results": {"notes": ["The plasma frequency is 4.56 eV in the ab plane and 3.10 along c, with a root mean square of 4.13. On their own k-mesh, these sums have 0.61 states per eV and atom at the Fermi level.", "The resistivity times λ is 12.9 × 10⁻¹⁶ Ω m² in the ab plane and 25.9 along c, with a harmonic mean of 15.4."]}, "run_times": {"this_property": ["r²SCAN single point with band energies (10 atoms, 256 k-points, bands at 45 k-points): 30 s on 4 vCPUs (AMD EPYC).", "r²SCAN single point with band energies, 4 runs (10 atoms, 256 k-points): from 12 s (bands at 240 k-points) to 20 s (bands at 320 k-points) on 16 vCPUs (AMD EPYC), summing to 65 s.", "BoltzTraP2, band interpolation and Boltzmann transport, 3 runs (10 atoms, 9 bands): from 5 s (45 irreducible k-points) to 6 s (240 irreducible k-points) on 4 vCPUs (AMD EPYC), summing to 17 s.", "Together these used 20 vCPU-minutes."]}}